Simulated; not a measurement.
{"series": "Reduction of Cu(II) with 2 × L, at a net charge of −2, to Cu(I), with no proton", "what_changes": "the ligand L", "about": "These values are gathered from the members' own records, and the series may have further members that aren't given here. A pair of members is compared in the methods that have both. The methods disagree on it if two put it in opposite orders, each by more than any stated margin, and it's otherwise too close to tell if one is within that margin. Signs are counted likewise. A percentage is null where the mean size is within the margin. Agreement between methods doesn't show that they're right.", "quantities": [{"quantity": "standard potential against the hydrogen electrode, in V, with 12 outer waters", "methods_and_checks": ["Single points in def2-TZVPD and SMD water, with any CCSD(T) in a local approximation (DLPNO) and near its basis limit, on B3LYP-D4's structures and vibrations of the lowest forms that a learned potential proposed, at 25 °C. Any CCSD(T) has ωB97M-V's outer waters. All methods share their arrangements, which scatter by about 6 kJ/mol a solute, so small differences between members may be chance. Against 76 potentials that were measured, or follow from measured constants, ωB97M-V's values with 12 outer waters were 0.20 V off on average (34% of their mean size), with a mean error of +0.12. The other methods' average misses were: PBE0-D3(BJ) 0.19, r²SCAN-D4 0.31, CCSD(T) 0.08 (on 12). Between like-charged cases that differ only in the ion or the ligand, the 104 changes were off by 35% of their measured mean size, and 96% of the 83 of 0.2 V or more had the right sign. Within one oxidation state, the 46 changes were off by 14% of their measured mean size, and 100% of the 35 of 0.2 V or more had the right sign. The check of ωB97M-V, whose marks were 0.3 V, 50% and 85%, was passed."], "members": [{"member": "catecholate", "note": "[Cu(C₆H₄O₂)₂]²⁻ + e⁻ ⇌ [Cu(C₆H₄O₂)₂]³⁻.", "ωB97M-V": -0.94, "PBE0-D3(BJ)": -0.82, "r²SCAN-D4": -1.06}, {"member": "malonate", "note": "[Cu(C₃H₂O₄)₂(H₂O)]²⁻ + e⁻ ⇌ [Cu(C₃H₂O₄)₂(H₂O)]³⁻.", "ωB97M-V": -0.38, "PBE0-D3(BJ)": -0.33, "r²SCAN-D4": -0.56}, {"member": "oxalate", "note": "[Cu(C₂O₄)₂(H₂O)]²⁻ + e⁻ ⇌ [Cu(C₂O₄)₂]³⁻ + H₂O.", "ωB97M-V": -0.43, "PBE0-D3(BJ)": -0.41, "r²SCAN-D4": -0.69}, {"member": "sulfate", "note": "[Cu(SO₄)₂(H₂O)₄]²⁻ + e⁻ ⇌ [Cu(SO₄)₂]³⁻ + 4 H₂O.", "ωB97M-V": -0.13, "PBE0-D3(BJ)": -0.04, "r²SCAN-D4": -0.39}], "agreement": {"margin": 0.05, "all methods": {"on_each_member's_sign": {"agree": 3, "disagree": 0, "too_close_to_tell": 1}, "on_each_pair's_order": {"agree": 5, "disagree": 0, "too_close_to_tell": 1}}, "PBE0-D3(BJ) against ωB97M-V": {"on_each_member's_sign": {"agree": 3, "disagree": 0, "too_close_to_tell": 1}, "on_each_pair's_order": {"agree": 5, "disagree": 0, "too_close_to_tell": 1}, "mean_difference": 0.07, "mean_absolute_difference_as_percent_of_the_mean_size": 14.9, "mean_absolute_difference_in_changes_between_members_as_percent_of_their_mean_size": 13.7}, "r²SCAN-D4 against ωB97M-V": {"on_each_member's_sign": {"agree": 4, "disagree": 0}, "on_each_pair's_order": {"agree": 5, "disagree": 0, "too_close_to_tell": 1}, "mean_difference": -0.205, "mean_absolute_difference_as_percent_of_the_mean_size": 43.6, "mean_absolute_difference_in_changes_between_members_as_percent_of_their_mean_size": 20.2}}}, {"quantity": "standard potential against the hydrogen electrode, in V, with no outer waters", "methods_and_checks": ["Single points in def2-TZVPD and SMD water, with any CCSD(T) in a local approximation (DLPNO) and near its basis limit, on B3LYP-D4's structures and vibrations of the lowest forms that a learned potential proposed, at 25 °C. Each species' form was chosen by ωB97M-V, allowing for outer waters, and so needn't be its lowest without them, or in another method. Against 76 potentials that were measured, or follow from measured constants, ωB97M-V's values with no outer waters were 0.47 V off on average (83% of their mean size), with a mean error of +0.43. The other methods' average misses were: PBE0-D3(BJ) 0.36, r²SCAN-D4 0.27, LC-ωPBE-D3(BJ) 0.44, CCSD(T) 0.29 (on 12). Between like-charged cases that differ only in the ion or the ligand, the 104 changes were off by 29% of their measured mean size, and 99% of the 83 of 0.2 V or more had the right sign. Within one oxidation state, the 46 changes were off by 18% of their measured mean size, and 100% of the 35 of 0.2 V or more had the right sign. The check of ωB97M-V, whose marks were 0.3 V, 50% and 85%, was missed."], "members": [{"member": "catecholate", "note": "[Cu(C₆H₄O₂)₂]²⁻ + e⁻ ⇌ [Cu(C₆H₄O₂)₂]³⁻.", "ωB97M-V": -1.3, "PBE0-D3(BJ)": -1.53, "r²SCAN-D4": -1.61, "LC-ωPBE-D3(BJ)": -1.4}, {"member": "malonate", "note": "[Cu(C₃H₂O₄)₂(H₂O)]²⁻ + e⁻ ⇌ [Cu(C₃H₂O₄)₂(H₂O)]³⁻.", "ωB97M-V": -0.48, "PBE0-D3(BJ)": -0.68, "r²SCAN-D4": -0.87, "LC-ωPBE-D3(BJ)": -0.5}, {"member": "oxalate", "note": "[Cu(C₂O₄)₂(H₂O)]²⁻ + e⁻ ⇌ [Cu(C₂O₄)₂]³⁻ + H₂O.", "ωB97M-V": -0.43, "PBE0-D3(BJ)": -0.64, "r²SCAN-D4": -0.87, "LC-ωPBE-D3(BJ)": -0.44}, {"member": "sulfate", "note": "[Cu(SO₄)₂(H₂O)₄]²⁻ + e⁻ ⇌ [Cu(SO₄)₂]³⁻ + 4 H₂O.", "ωB97M-V": 0.23, "PBE0-D3(BJ)": -0.01, "r²SCAN-D4": -0.29, "LC-ωPBE-D3(BJ)": 0.37}], "agreement": {"margin": 0.05, "all methods": {"on_each_member's_sign": {"agree": 3, "disagree": 1}, "on_each_pair's_order": {"agree": 5, "disagree": 0, "too_close_to_tell": 1}}, "PBE0-D3(BJ) against ωB97M-V": {"on_each_member's_sign": {"agree": 3, "disagree": 0, "too_close_to_tell": 1}, "on_each_pair's_order": {"agree": 5, "disagree": 0, "too_close_to_tell": 1}, "mean_difference": -0.22, "mean_absolute_difference_as_percent_of_the_mean_size": 36.1, "mean_absolute_difference_in_changes_between_members_as_percent_of_their_mean_size": 3.0}, "r²SCAN-D4 against ωB97M-V": {"on_each_member's_sign": {"agree": 3, "disagree": 1}, "on_each_pair's_order": {"agree": 5, "disagree": 0, "too_close_to_tell": 1}, "mean_difference": -0.415, "mean_absolute_difference_as_percent_of_the_mean_size": 68.0, "mean_absolute_difference_in_changes_between_members_as_percent_of_their_mean_size": 14.7}, "LC-ωPBE-D3(BJ) against ωB97M-V": {"on_each_member's_sign": {"agree": 4, "disagree": 0}, "on_each_pair's_order": {"agree": 5, "disagree": 0, "too_close_to_tell": 1}, "mean_difference": 0.0025, "mean_absolute_difference_as_percent_of_the_mean_size": 11.1, "mean_absolute_difference_in_changes_between_members_as_percent_of_their_mean_size": 15.7}}}]}